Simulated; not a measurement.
{"formula": "FeTaTe3", "space_group": "P2_1/m", "property": "surface energy and work function", "of": {"face": "(2 0 -1)", "termination": "Te, with Ta at 1.64 Å, Te at 2.02 Å and Fe at 2.45 Å beneath it as cut"}, "method": {"name": "r²SCAN+rVV10 on a slab", "program": "dft", "known_error": "In our r²SCAN tests on four faces of Fe and Ni, work functions were 0.25 to 1.0 eV too low, and Fe's mean surface energy matched measurement; other magnets' are untested."}, "notes": ["The slab was started in the crystal's magnetic order, and no other was tried at the face.", "The surface stress is rough: in our test on one face of a metal, it went from 0.8 to 1.9 N/m with the mesh and the thickness.", "Layers, chains or molecules can stay where the learned potential left them, with forces under the limit, so the outer atoms' moves are unsure.", "The moments are sizes, for each element's outermost atoms, however deep those lie. Each is within a sphere whose radius is about 0.4 of its atom's shortest bond, so a change in that bond at the face changes the value by that alone.", "The cut isn't flat, but goes round some atoms.", "The cut breaks 2.8 Ta–Te (2.89 Å) bonds per nm², for the two new faces together.", "The slab is bare and stoichiometric. A learned potential (PET-OMat) chose its cut and starting positions, from which r²SCAN+rVV10 relaxed it. A reconstruction may have been missed, and no other thickness was tried.", "The values leave out spin–orbit coupling.", "The remaining notes are on the crystal's structure and ground state.", "r²SCAN's large moments can open a gap in a chalcogenide or pnictide of Fe, Co or Ni that is really a metal, as FeSe is, though a real gap may also be over twice as wide.", "r²SCAN+rVV10 can choose the wrong magnetic order, or give one to a crystal that really has none."], "values": {"surface_energy_J_per_m2": 0.36, "work_function_eV": 4.8, "tensile_surface_stress_averaged_over_directions_N_per_m": 0.3, "outer_atoms_move_out_from_slab_middle_A": {"Te": -0.14}, "moment_within_spheres_of_topmost_atoms_μB": {"Ta": 0.26, "Fe": 2.82}, "their_moment_within_spheres_in_the_crystal_μB": {"Ta": 0.34, "Fe": 2.78}}, "structure": {"cell": {"a": 7.625, "b": 3.692, "c": 10.415, "beta": 114.09}, "sites": [["Fe", "2e", 0.0342, 0.25, 0.402], ["Ta", "2e", 0.9607, 0.25, 0.8008], ["Te", "2e", 0.2285, 0.25, 0.6783], ["Te", "2e", 0.3239, 0.25, 0.3387], ["Te", "2e", 0.7865, 0.25, 0.0005]], "relaxed_in": "r²SCAN+rVV10", "starting_structure": "a calculated one from the Materials Project", "slab": {"atoms": 30, "thickness_A": 11.4, "surface_cell": {"a": 3.69, "b": 19.04, "gamma": 90.0}}}, "ground_state": {"method": "r²SCAN+rVV10", "program": "dft", "energy_above_hull_meV_per_atom": 0, "magnetic_order": "antiferromagnetic"}, "run_times": {"this_property": ["The learned potential PET-OMat, first guess at the structure, which DFT may not use (10 atoms): 9 s on 4 vCPUs (AMD EPYC).", "The learned potential PET-OMat, screening and relaxations of candidate slabs, 3 runs (at most 96 atoms): from 70 s (1 face) to 3.1 min (14 faces) on 16 vCPUs, summing to 5.7 min.", "r²SCAN+rVV10 relaxation in a fixed cell, 3 runs (spin-polarised, cell with vacuum): from 2.0 min (20 atoms, 40 k-points, 4 steps) to 3.8 min (30 atoms, 20 k-points, 6 steps) on 16 vCPUs (AMD EPYC), summing to 8.4 min.", "r²SCAN+rVV10 single point, 6 runs (spin-polarised): from 82 s (10 atoms, 840 k-points) to 2.8 min (30 atoms, 60 k-points, cell with vacuum) on 16 vCPUs (AMD EPYC), summing to 12 min.", "Together these used 6.9 vCPU-hours.", "These runs were for 3 cuts of its faces together."]}}